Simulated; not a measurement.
{"material": "amorphous B₀.₅Si₀.₅O₁.₀₇N₀.₄₆ on GaN", "family": "amorphous insulators on GaN and silicon carbide", "design": {"channel": "GaN", "host": "B", "guest": "Si", "share": 0.5, "nitrogen": 0.3}, "what": "one periodic stack of amorphous B₀.₅Si₀.₅O₁.₀₇N₀.₄₆ and GaN(0001), with two interfaces", "formula": "Ga120B27H18N147O63Si27", "method": "Quenched from the melt with the learned potential PET-MAD, and partly relaxed in r²SCAN with the channel's inner planes held. The barriers use this stack's line-up, HSE06 edges for the channel, and dielectric-dependent PBE0 edges for the vibrating glass. The channel is two mirrored halves, whose backs are capped with hydrogen and face each other across a gap.", "check_against_measurements": {"summary": "Barriers for holes were compared with 18 photoemission values from three groups, mostly of simple oxides on GaN. A change of insulator within one group's values was 0.63 eV off, against 1.03 eV for predicting no change, but among the metal oxides alone it was hardly better than predicting no change. Barriers for electrons failed the same check (1.6 eV off, no better than no change), and oxynitrides, the interface's own dipole and the other properties are unchecked.", "properties": {"barrier for holes": {"bar": "missed, with an error in a change of 0.63 eV, where 0.5 was allowed and predicting no change gives 1.03", "least_change_taken_as_resolved": "0.65 eV"}}, "failed": {"barrier for electrons": "an error in a change of 1.63 eV, against a bar of 0.50 and 1.60 for predicting no change"}}, "known_limit": "Against 12 measured cases on GaN and SiC, ten of this method's conduction edges were within about 0.8 eV, as often high as low. MgO's was about 3 eV too low, and that of an oxide of Al and Ti 1.5 eV too high. So a change in the barrier for electrons between insulators was no better than predicting none.", "caveats": ["By our own rule, a cell is partly crystallised if its cations' strongest Bragg peak is over half a perfect crystal's. Glassy ones have 0.15 to 0.4 of it, and some lie between.", "The hybrid's gaps of these glasses can miss those of real films by about 2 eV either way. Silica's is 9.9 eV against a measured 8.9 (Afanas'ev and Stesmans, 2000), and MgO's barriers on GaN are 2.3 eV for holes and 0.1 for electrons, against a measured 1.2 and 2.8 (Supardan and colleagues, 2019)."], "against_photoemission": "This very pair wasn't compared. In the check's SiO₂ on GaN, the barrier for holes is within 0.1 eV of the median of 2 series of measurements (whose values span 1.2 eV). Nitrogen moves the valence edge, and this design may miss by another amount.", "quench_ps": 13.8, "partly_crystallised": false, "strongest_bragg_peak_of_the_cations": 0.225, "barriers_ev": {"electrons": null, "holes": null}, "r2scan_gap_at_one_k_point_ev": 0.035, "largest_force_left_ev_angstrom": 0.095, "structure_from_learned_potential": {"lattice_angstrom": [[9.567, 5.524, 0.0], [-9.567, 5.524, 0.0], [0.0, 0.0, 48.781]], "sites_fractional": [["Ga", 0.9918, 0.4876, 0.5769], ["Ga", 0.1885, 0.833, 0.5764], ["Ga", 0.0141, 0.9988, 0.5727], ["Ga", 0.1675, 0.3338, 0.5744], ["Ga", 0.3395, 0.6794, 0.5754], ["Ga", 0.3384, 0.1738, 0.5788], ["Ga", 0.496, 0.4995, 0.5744], ["Ga", 0.6758, 0.8299, 0.5695], ["Ga", 0.486, 0.9836, 0.5739], ["Ga", 0.6648, 0.3297, 0.5691], ["Ga", 0.8357, 0.6679, 0.5746], ["Ga", 0.836, 0.1584, 0.5719], ["N", 0.158, 0.6541, 0.5629], ["N", 0.3345, 0.0103, 0.5615], ["N", 0.1764, 0.1719, 0.5617], ["N", 0.3306, 0.505, 0.5626], ["N", 0.5122, 0.8338, 0.5597], ["N", 0.5009, 0.3341, 0.5619], ["N", 0.6671, 0.6601, 0.5608], ["N", 0.8434, 0.9978, 0.56], ["N", 0.6637, 0.1581, 0.5648], ["N", 0.8322, 0.4979, 0.5628], ["N", 0.0113, 0.8288, 0.5632], ["N", 0.9963, 0.3285, 0.5617], ["Ga", 0.1652, 0.665, 0.5224], ["Ga", 0.332, 0.002, 0.5218], ["Ga", 0.1692, 0.1679, 0.5218], ["Ga", 0.3327, 0.5012, 0.5221], ["Ga", 0.5004, 0.8325, 0.5204], ["Ga", 0.4974, 0.3326, 0.5213], ["Ga", 0.6662, 0.6647, 0.5209], ["Ga", 0.8351, 0.9998, 0.5202], ["Ga", 0.6656, 0.164, 0.5212], ["Ga", 0.8352, 0.5016, 0.5214], ["Ga", 0.0024, 0.8327, 0.5222], ["Ga", 0.0009, 0.3342, 0.5215], ["N", 0.0, 0.5, 0.5088], ["N", 0.1667, 0.8333, 0.5088], ["N", 0.0, 0.0, 0.5088], ["N", 0.1667, 0.3333, 0.5088], ["N", 0.3333, 0.6667, 0.5088], ["N", 0.3333, 0.1667, 0.5088], ["N", 0.5, 0.5, 0.5088], ["N", 0.6667, 0.8333, 0.5088], ["N", 0.5, 0.0, 0.5088], ["N", 0.6667, 0.3333, 0.5088], ["N", 0.8333, 0.6667, 0.5088], ["N", 0.8333, 0.1667, 0.5088], ["Ga", 0.0, 0.5, 0.4687], ["Ga", 0.1667, 0.8333, 0.4687], ["Ga", 0.0, 0.0, 0.4687], ["Ga", 0.1667, 0.3333, 0.4687], ["Ga", 0.3333, 0.6667, 0.4687], ["Ga", 0.3333, 0.1667, 0.4687], ["Ga", 0.5, 0.5, 0.4687], ["Ga", 0.6667, 0.8333, 0.4687], ["Ga", 0.5, 0.0, 0.4687], ["Ga", 0.6667, 0.3333, 0.4687], ["Ga", 0.8333, 0.6667, 0.4687], ["Ga", 0.8333, 0.1667, 0.4687], ["N", 0.1667, 0.6667, 0.4556], ["N", 0.3333, 1.0, 0.4556], ["N", 0.1667, 0.1667, 0.4556], ["N", 0.3333, 0.5, 0.4556], ["N", 0.5, 0.8333, 0.4556], ["N", 0.5, 0.3333, 0.4556], ["N", 0.6667, 0.6667, 0.4556], ["N", 0.8333, 1.0, 0.4556], ["N", 0.6667, 0.1667, 0.4556], ["N", 0.8333, 0.5, 0.4556], ["N", 0.0, 0.8333, 0.4556], ["N", 1.0, 0.3333, 0.4556], ["Ga", 0.1667, 0.6667, 0.4154], ["Ga", 0.3333, 1.0, 0.4154], ["Ga", 0.1667, 0.1667, 0.4154], ["Ga", 0.3333, 0.5, 0.4154], ["Ga", 0.5, 0.8333, 0.4154], ["Ga", 0.5, 0.3333, 0.4154], ["Ga", 0.6667, 0.6667, 0.4154], ["Ga", 0.8333, 1.0, 0.4154], ["Ga", 0.6667, 0.1667, 0.4154], ["Ga", 0.8333, 0.5, 0.4154], ["Ga", 0.0, 0.8333, 0.4154], ["Ga", 1.0, 0.3333, 0.4154], ["N", 0.0, 0.5, 0.4023], ["N", 0.1667, 0.8333, 0.4023], ["N", 0.0, 0.0, 0.4023], ["N", 0.1667, 0.3333, 0.4023], ["N", 0.3333, 0.6667, 0.4023], ["N", 0.3333, 0.1667, 0.4023], ["N", 0.5, 0.5, 0.4023], ["N", 0.6667, 0.8333, 0.4023], ["N", 0.5, 0.0, 0.4023], ["N", 0.6667, 0.3333, 0.4023], ["N", 0.8333, 0.6667, 0.4023], ["N", 0.8333, 0.1667, 0.4023], ["Ga", 0.0, 0.5, 0.3622], ["Ga", 0.1667, 0.8333, 0.3622], ["Ga", 0.0, 0.0, 0.3622], ["Ga", 0.1667, 0.3333, 0.3622], ["Ga", 0.3333, 0.6667, 0.3622], ["Ga", 0.3333, 0.1667, 0.3622], ["Ga", 0.5, 0.5, 0.3622], ["Ga", 0.6667, 0.8333, 0.3622], ["Ga", 0.5, 0.0, 0.3622], ["Ga", 0.6667, 0.3333, 0.3622], ["Ga", 0.8333, 0.6667, 0.3622], ["Ga", 0.8333, 0.1667, 0.3622], ["N", 0.1667, 0.6667, 0.3491], ["N", 0.3333, 1.0, 0.3491], ["N", 0.1667, 0.1667, 0.3491], ["N", 0.3333, 0.5, 0.3491], ["N", 0.5, 0.8333, 0.3491], ["N", 0.5, 0.3333, 0.3491], ["N", 0.6667, 0.6667, 0.3491], ["N", 0.8333, 1.0, 0.3491], ["N", 0.6667, 0.1667, 0.3491], ["N", 0.8333, 0.5, 0.3491], ["N", 0.0, 0.8333, 0.3491], ["N", 1.0, 0.3333, 0.3491], ["H", 0.3333, 1.0, 0.3282], ["H", 0.1667, 0.1667, 0.3282], ["H", 0.3333, 0.5, 0.3282], ["H", 0.5, 0.8333, 0.3282], ["H", 0.6667, 0.6667, 0.3282], ["H", 0.6667, 0.1667, 0.3282], ["H", 0.8333, 0.5, 0.3282], ["H", 0.0, 0.8333, 0.3282], ["H", 1.0, 0.3333, 0.3282], ["Ga", 0.996, 0.5013, 0.0009], ["Ga", 0.1697, 0.8539, 0.9972], ["Ga", 0.9967, 0.9978, 1.0], ["Ga", 0.1658, 0.3348, 0.0029], ["Ga", 0.3322, 0.6646, 0.9978], ["Ga", 0.3151, 0.1476, 0.9976], ["Ga", 0.506, 0.5027, 0.0022], ["Ga", 0.6658, 0.8372, 0.0031], ["Ga", 0.497, 0.9969, 0.0026], ["Ga", 0.6555, 0.3259, 0.9998], ["Ga", 0.8205, 0.6614, 0.0051], ["Ga", 0.8357, 0.1665, 0.0029], ["N", 0.1657, 0.6747, 0.0093], ["N", 0.3355, 0.0004, 0.015], ["N", 0.1607, 0.1664, 0.0128], ["N", 0.3348, 0.5007, 0.0128], ["N", 0.4931, 0.828, 0.0136], ["N", 0.4862, 0.323, 0.0121], ["N", 0.6644, 0.6728, 0.0164], ["N", 0.8359, 0.0025, 0.0149], ["N", 0.6677, 0.1651, 0.013], ["N", 0.8246, 0.4955, 0.0126], ["N", 0.9922, 0.8279, 0.0125], ["N", 0.0002, 0.3363, 0.0144], ["Ga", 0.1679, 0.6695, 0.0519], ["Ga", 0.3333, 0.0004, 0.054], ["Ga", 0.1668, 0.1665, 0.0533], ["Ga", 0.3341, 0.5009, 0.0535], ["Ga", 0.4983, 0.8321, 0.0536], ["Ga", 0.497, 0.3305, 0.0527], ["Ga", 0.6662, 0.6676, 0.0555], ["Ga", 0.8344, 0.0003, 0.0543], ["Ga", 0.6667, 0.1665, 0.0536], ["Ga", 0.8321, 0.4985, 0.0537], ["Ga", 0.0004, 0.8336, 0.0534], ["Ga", 0.0001, 0.3334, 0.0543], ["N", 0.0, 0.5, 0.0664], ["N", 0.1667, 0.8333, 0.0664], ["N", 0.0, 0.0, 0.0664], ["N", 0.1667, 0.3333, 0.0664], ["N", 0.3333, 0.6667, 0.0664], ["N", 0.3333, 0.1667, 0.0664], ["N", 0.5, 0.5, 0.0664], ["N", 0.6667, 0.8333, 0.0664], ["N", 0.5, 0.0, 0.0664], ["N", 0.6667, 0.3333, 0.0664], ["N", 0.8333, 0.6667, 0.0664], ["N", 0.8333, 0.1667, 0.0664], ["Ga", 0.0, 0.5, 0.1065], ["Ga", 0.1667, 0.8333, 0.1065], ["Ga", 0.0, 0.0, 0.1065], ["Ga", 0.1667, 0.3333, 0.1065], ["Ga", 0.3333, 0.6667, 0.1065], ["Ga", 0.3333, 0.1667, 0.1065], ["Ga", 0.5, 0.5, 0.1065], ["Ga", 0.6667, 0.8333, 0.1065], ["Ga", 0.5, 0.0, 0.1065], ["Ga", 0.6667, 0.3333, 0.1065], ["Ga", 0.8333, 0.6667, 0.1065], ["Ga", 0.8333, 0.1667, 0.1065], ["N", 0.1667, 0.6667, 0.1196], ["N", 0.3333, 1.0, 0.1196], ["N", 0.1667, 0.1667, 0.1196], ["N", 0.3333, 0.5, 0.1196], ["N", 0.5, 0.8333, 0.1196], ["N", 0.5, 0.3333, 0.1196], ["N", 0.6667, 0.6667, 0.1196], ["N", 0.8333, 1.0, 0.1196], ["N", 0.6667, 0.1667, 0.1196], ["N", 0.8333, 0.5, 0.1196], ["N", 0.0, 0.8333, 0.1196], ["N", 1.0, 0.3333, 0.1196], ["Ga", 0.1667, 0.6667, 0.1597], ["Ga", 0.3333, 1.0, 0.1597], ["Ga", 0.1667, 0.1667, 0.1597], ["Ga", 0.3333, 0.5, 0.1597], ["Ga", 0.5, 0.8333, 0.1597], ["Ga", 0.5, 0.3333, 0.1597], ["Ga", 0.6667, 0.6667, 0.1597], ["Ga", 0.8333, 1.0, 0.1597], ["Ga", 0.6667, 0.1667, 0.1597], ["Ga", 0.8333, 0.5, 0.1597], ["Ga", 0.0, 0.8333, 0.1597], ["Ga", 1.0, 0.3333, 0.1597], ["N", 0.0, 0.5, 0.1728], ["N", 0.1667, 0.8333, 0.1728], ["N", 0.0, 0.0, 0.1728], ["N", 0.1667, 0.3333, 0.1728], ["N", 0.3333, 0.6667, 0.1728], ["N", 0.3333, 0.1667, 0.1728], ["N", 0.5, 0.5, 0.1728], ["N", 0.6667, 0.8333, 0.1728], ["N", 0.5, 0.0, 0.1728], ["N", 0.6667, 0.3333, 0.1728], ["N", 0.8333, 0.6667, 0.1728], ["N", 0.8333, 0.1667, 0.1728], ["Ga", 0.0, 0.5, 0.213], ["Ga", 0.1667, 0.8333, 0.213], ["Ga", 0.0, 0.0, 0.213], ["Ga", 0.1667, 0.3333, 0.213], ["Ga", 0.3333, 0.6667, 0.213], ["Ga", 0.3333, 0.1667, 0.213], ["Ga", 0.5, 0.5, 0.213], ["Ga", 0.6667, 0.8333, 0.213], ["Ga", 0.5, 0.0, 0.213], ["Ga", 0.6667, 0.3333, 0.213], ["Ga", 0.8333, 0.6667, 0.213], ["Ga", 0.8333, 0.1667, 0.213], ["N", 0.1667, 0.6667, 0.2261], ["N", 0.3333, 1.0, 0.2261], ["N", 0.1667, 0.1667, 0.2261], ["N", 0.3333, 0.5, 0.2261], ["N", 0.5, 0.8333, 0.2261], ["N", 0.5, 0.3333, 0.2261], ["N", 0.6667, 0.6667, 0.2261], ["N", 0.8333, 1.0, 0.2261], ["N", 0.6667, 0.1667, 0.2261], ["N", 0.8333, 0.5, 0.2261], ["N", 0.0, 0.8333, 0.2261], ["N", 1.0, 0.3333, 0.2261], ["H", 0.3333, 1.0, 0.247], ["H", 0.1667, 0.1667, 0.247], ["H", 0.3333, 0.5, 0.247], ["H", 0.5, 0.8333, 0.247], ["H", 0.6667, 0.6667, 0.247], ["H", 0.6667, 0.1667, 0.247], ["H", 0.8333, 0.5, 0.247], ["H", 0.0, 0.8333, 0.247], ["H", 1.0, 0.3333, 0.247], ["O", 0.9639, 0.4433, 0.9651], ["O", 0.6768, 0.8861, 0.9675], ["B", 0.6507, 0.3881, 0.8165], ["O", 0.9405, 0.9555, 0.7372], ["N", 0.4032, 0.7747, 0.7236], ["O", 0.8455, 0.172, 0.8412], ["B", 0.6561, 0.1239, 0.7816], ["O", 0.1181, 0.3601, 0.8732], ["N", 0.011, 0.4418, 0.8265], ["B", 0.6654, 0.3559, 0.9398], ["O", 0.4738, 0.9861, 0.9642], ["O", 0.0859, 0.305, 0.6923], ["Si", 0.4356, 0.8259, 0.6267], ["O", 0.1063, 0.3493, 0.772], ["O", 0.6123, 0.436, 0.9295], ["O", 0.9572, 0.6541, 0.8097], ["O", 0.537, 0.3888, 0.652], ["Si", 0.8009, 0.008, 0.8478], ["O", 0.782, 0.5471, 0.8686], ["O", 0.3252, 0.5697, 0.694], ["O", 0.0177, 0.151, 0.6556], ["Si", 0.2784, 0.0168, 0.7005], ["N", 0.6487, 0.8259, 0.7726], ["N", 0.1581, 0.1252, 0.7723], ["Si", 0.5955, 0.5327, 0.6696], ["B", 0.0584, 0.7143, 0.9234], ["O", 0.7629, 0.6243, 0.6729], ["B", 0.8021, 0.2911, 0.7639], ["O", 0.7285, 0.8535, 0.6101], ["Si", 0.2123, 0.8178, 0.6564], ["O", 0.8476, 0.3745, 0.875], ["O", 0.3378, 0.6231, 0.9607], ["N", 0.0719, 0.843, 0.766], ["Si", 0.7962, 0.9901, 0.9469], ["O", 0.6684, 0.9637, 0.8699], ["B", 0.6198, 0.1086, 0.6363], ["Si", 0.297, 0.4801, 0.9455], ["N", 0.3864, 0.2203, 0.6179], ["B", 0.4935, 0.4441, 0.7833], ["Si", 0.6413, 0.9317, 0.9022], ["O", 0.3917, 0.019, 0.9099], ["O", 0.8906, 0.7714, 0.8874], ["Si", 0.3351, 0.8529, 0.902], ["N", 0.4765, 0.4829, 0.6126], ["O", 0.5618, 0.0007, 0.792], ["O", 0.5396, 0.627, 0.6542], ["O", 0.912, 0.3894, 0.7501], ["N", 0.6708, 0.0466, 0.9288], ["B", 0.4157, 0.9049, 0.7291], ["Si", 0.8957, 0.4252, 0.9063], ["Si", 0.6798, 0.701, 0.7592], ["Si", 0.4735, 0.4301, 0.7291], ["N", 0.786, 0.239, 0.7916], ["O", 0.5002, 0.2956, 0.7312], ["N", 0.6611, 0.1853, 0.7533], ["O", 0.7316, 0.2374, 0.6302], ["O", 0.9405, 0.9703, 0.9608], ["B", 0.7318, 0.9768, 0.6187], ["B", 0.2222, 0.7282, 0.8557], ["O", 0.4237, 0.721, 0.8022], ["O", 0.925, 0.0116, 0.868], ["N", 0.0727, 0.6764, 0.6461], ["Si", 0.917, 0.9253, 0.8952], ["N", 0.0041, 0.3626, 0.9165], ["O", 0.1999, 0.7588, 0.9212], ["Si", 0.0804, 0.4683, 0.758], ["B", 0.4864, 0.596, 0.6282], ["O", 0.8191, 0.693, 0.6115], ["N", 0.18, 0.5269, 0.7301], ["O", 0.1933, 0.0387, 0.7237], ["N", 0.3498, 0.8424, 0.5997], ["Si", 0.2082, 0.2848, 0.7735], ["O", 0.2894, 0.849, 0.87], ["O", 0.6199, 0.2861, 0.9637], ["O", 0.4439, 0.6854, 0.6169], ["N", 0.9521, 0.602, 0.9065], ["O", 0.1608, 0.6046, 0.8701], ["O", 0.9346, 0.3133, 0.6581], ["Si", 0.5315, 0.1743, 0.7352], ["Si", 0.5104, 0.8416, 0.7798], ["Si", 0.947, 0.757, 0.7869], ["Si", 0.0213, 0.1429, 0.6226], ["N", 0.2252, 0.7196, 0.8259], ["O", 0.0149, 0.7801, 0.9416], ["B", 0.3186, 0.6609, 0.82], ["O", 0.0611, 0.0013, 0.9145], ["Si", 0.0715, 0.6032, 0.8102], ["O", 0.76, 0.3398, 0.925], ["Si", 0.3647, 0.1098, 0.6443], ["N", 0.9475, 0.4469, 0.6164], ["O", 0.256, 0.4619, 0.9131], ["O", 0.2048, 0.8606, 0.6881], ["N", 0.7656, 0.9109, 0.8208], ["N", 0.1942, 0.0033, 0.9701], ["B", 0.0126, 0.5657, 0.6317], ["O", 0.2875, 0.537, 0.8328], ["O", 0.3557, 0.8051, 0.6554], ["O", 0.5321, 0.4954, 0.7], ["N", 0.7812, 0.9129, 0.9149], ["O", 0.9129, 0.8488, 0.6939], ["B", 0.4678, 0.3646, 0.6267], ["O", 0.2391, 0.9529, 0.6376], ["B", 0.7813, 0.4295, 0.8602], ["O", 0.0309, 0.0142, 0.6106], ["O", 0.1486, 0.3527, 0.9613], ["O", 0.4664, 0.8258, 0.9047], ["B", 0.8679, 0.8464, 0.7202], ["O", 0.3527, 0.393, 0.7878], ["Si", 0.2139, 0.4218, 0.7092], ["N", 0.5466, 0.5281, 0.7574], ["B", 0.7421, 0.839, 0.7972], ["O", 0.8394, 0.8395, 0.6494], ["B", 0.5482, 0.4742, 0.9487], ["O", 0.4049, 0.4223, 0.9481], ["O", 0.1238, 0.2955, 0.611], ["B", 0.8404, 0.7679, 0.6723], ["N", 0.6097, 0.9747, 0.628], ["O", 0.8533, 0.1038, 0.613], ["B", 0.8714, 0.3264, 0.6345], ["B", 0.8725, 0.6407, 0.888], ["O", 0.3005, 0.3634, 0.728], ["N", 0.5755, 0.4123, 0.8002], ["B", 0.0123, 0.2582, 0.6683], ["O", 0.113, 0.5913, 0.779], ["B", 0.8046, 0.792, 0.6234], ["O", 0.7461, 0.7306, 0.7284], ["Si", 0.0681, 0.9488, 0.9459], ["N", 0.7336, 0.3617, 0.8338], ["N", 0.4038, 0.8335, 0.7533], ["Si", 0.8462, 0.2959, 0.8243], ["Si", 0.9913, 0.3293, 0.9508], ["B", 0.3015, 0.6367, 0.7161], ["O", 0.4722, 0.2311, 0.8794], ["Si", 0.0915, 0.9899, 0.7514], ["B", 0.4312, 0.1278, 0.8937], ["N", 0.4275, 0.0304, 0.7183], ["O", 0.8834, 0.1659, 0.9618], ["O", 0.6186, 0.5531, 0.9705], ["N", 0.7877, 0.7362, 0.7872], ["Si", 0.1399, 0.4734, 0.8501], ["B", 0.1284, 0.3946, 0.9006], ["O", 0.3301, 0.1343, 0.6763], ["O", 0.5073, 0.1008, 0.6483], ["B", 0.5688, 0.0191, 0.9466]]}, "structure_after_r2scan": {"lattice_angstrom": [[9.567, 5.524, 0.0], [-9.567, 5.524, 0.0], [0.0, 0.0, 48.781]], "sites_fractional": [["Ga", 0.9899, 0.4879, 0.5769], ["Ga", 0.1889, 0.835, 0.5767], ["Ga", 0.0145, 1.0, 0.5729], ["Ga", 0.1679, 0.3344, 0.5745], ["Ga", 0.3405, 0.6811, 0.5755], ["Ga", 0.3419, 0.1778, 0.5785], ["Ga", 0.4963, 0.4993, 0.5744], ["Ga", 0.676, 0.8309, 0.5698], ["Ga", 0.4884, 0.9867, 0.5737], ["Ga", 0.6636, 0.3332, 0.5782], ["Ga", 0.8363, 0.6673, 0.5746], ["Ga", 0.8346, 0.1593, 0.5717], ["N", 0.1592, 0.6555, 0.5631], ["N", 0.3347, 0.0112, 0.5615], ["N", 0.1763, 0.1724, 0.5617], ["N", 0.3305, 0.5061, 0.5627], ["N", 0.5122, 0.8335, 0.5596], ["N", 0.5012, 0.3366, 0.5616], ["N", 0.6678, 0.6619, 0.5608], ["N", 0.8439, 0.9986, 0.5602], ["N", 0.664, 0.1585, 0.5642], ["N", 0.8326, 0.499, 0.5628], ["N", 0.012, 0.8307, 0.5632], ["N", 0.9969, 0.3293, 0.5618], ["Ga", 0.1647, 0.6647, 0.5226], ["Ga", 0.3324, 0.0025, 0.5219], ["Ga", 0.1698, 0.1682, 0.522], ["Ga", 0.333, 0.5012, 0.5224], ["Ga", 0.5007, 0.8332, 0.5205], ["Ga", 0.4996, 0.3327, 0.5223], ["Ga", 0.6663, 0.6645, 0.5211], ["Ga", 0.8352, 0.0003, 0.5205], ["Ga", 0.6653, 0.166, 0.5225], ["Ga", 0.833, 0.4995, 0.5225], ["Ga", 0.0022, 0.8324, 0.5225], ["Ga", 0.0005, 0.3342, 0.5216], ["N", 0.0, 0.5, 0.5088], ["N", 0.1667, 0.8333, 0.5088], ["N", 0.0, 0.0, 0.5088], ["N", 0.1667, 0.3333, 0.5088], ["N", 0.3333, 0.6667, 0.5088], ["N", 0.3333, 0.1667, 0.5088], ["N", 0.5, 0.5, 0.5088], ["N", 0.6667, 0.8333, 0.5088], ["N", 0.5, 0.0, 0.5088], ["N", 0.6667, 0.3333, 0.5088], ["N", 0.8333, 0.6667, 0.5088], ["N", 0.8333, 0.1667, 0.5088], ["Ga", 0.0, 0.5, 0.4687], ["Ga", 0.1667, 0.8333, 0.4687], ["Ga", 0.0, 0.0, 0.4687], ["Ga", 0.1667, 0.3333, 0.4687], ["Ga", 0.3333, 0.6667, 0.4687], ["Ga", 0.3333, 0.1667, 0.4687], ["Ga", 0.5, 0.5, 0.4687], ["Ga", 0.6667, 0.8333, 0.4687], ["Ga", 0.5, 0.0, 0.4687], ["Ga", 0.6667, 0.3333, 0.4687], ["Ga", 0.8333, 0.6667, 0.4687], ["Ga", 0.8333, 0.1667, 0.4687], ["N", 0.1667, 0.6667, 0.4556], ["N", 0.3333, 1.0, 0.4556], ["N", 0.1667, 0.1667, 0.4556], ["N", 0.3333, 0.5, 0.4556], ["N", 0.5, 0.8333, 0.4556], ["N", 0.5, 0.3333, 0.4556], ["N", 0.6667, 0.6667, 0.4556], ["N", 0.8333, 1.0, 0.4556], ["N", 0.6667, 0.1667, 0.4556], ["N", 0.8333, 0.5, 0.4556], ["N", 0.0, 0.8333, 0.4556], ["N", 1.0, 0.3333, 0.4556], ["Ga", 0.1667, 0.6667, 0.4154], ["Ga", 0.3333, 1.0, 0.4154], ["Ga", 0.1667, 0.1667, 0.4154], ["Ga", 0.3333, 0.5, 0.4154], ["Ga", 0.5, 0.8333, 0.4154], ["Ga", 0.5, 0.3333, 0.4154], ["Ga", 0.6667, 0.6667, 0.4154], ["Ga", 0.8333, 1.0, 0.4154], ["Ga", 0.6667, 0.1667, 0.4154], ["Ga", 0.8333, 0.5, 0.4154], ["Ga", 0.0, 0.8333, 0.4154], ["Ga", 1.0, 0.3333, 0.4154], ["N", 0.0, 0.5, 0.4023], ["N", 0.1667, 0.8333, 0.4023], ["N", 0.0, 0.0, 0.4023], ["N", 0.1667, 0.3333, 0.4023], ["N", 0.3333, 0.6667, 0.4023], ["N", 0.3333, 0.1667, 0.4023], ["N", 0.5, 0.5, 0.4023], ["N", 0.6667, 0.8333, 0.4023], ["N", 0.5, 0.0, 0.4023], ["N", 0.6667, 0.3333, 0.4023], ["N", 0.8333, 0.6667, 0.4023], ["N", 0.8333, 0.1667, 0.4023], ["Ga", 0.0, 0.5, 0.3622], ["Ga", 0.1667, 0.8333, 0.3622], ["Ga", 0.0, 0.0, 0.3622], ["Ga", 0.1667, 0.3333, 0.3622], ["Ga", 0.3333, 0.6667, 0.3622], ["Ga", 0.3333, 0.1667, 0.3622], ["Ga", 0.5, 0.5, 0.3622], ["Ga", 0.6667, 0.8333, 0.3622], ["Ga", 0.5, 0.0, 0.3622], ["Ga", 0.6667, 0.3333, 0.3622], ["Ga", 0.8333, 0.6667, 0.3622], ["Ga", 0.8333, 0.1667, 0.3622], ["N", 0.1667, 0.6667, 0.3491], ["N", 0.3333, 1.0, 0.3491], ["N", 0.1667, 0.1667, 0.3491], ["N", 0.3333, 0.5, 0.3491], ["N", 0.5, 0.8333, 0.3491], ["N", 0.5, 0.3333, 0.3491], ["N", 0.6667, 0.6667, 0.3491], ["N", 0.8333, 1.0, 0.3491], ["N", 0.6667, 0.1667, 0.3491], ["N", 0.8333, 0.5, 0.3491], ["N", 0.0, 0.8333, 0.3491], ["N", 1.0, 0.3333, 0.3491], ["H", 0.3333, 1.0, 0.3282], ["H", 0.1667, 0.1667, 0.3282], ["H", 0.3333, 0.5, 0.3282], ["H", 0.5, 0.8333, 0.3282], ["H", 0.6667, 0.6667, 0.3282], ["H", 0.6667, 0.1667, 0.3282], ["H", 0.8333, 0.5, 0.3282], ["H", 0.0, 0.8333, 0.3282], ["H", 1.0, 0.3333, 0.3282], ["Ga", 0.9961, 0.5024, 0.001], ["Ga", 0.1691, 0.855, 0.9967], ["Ga", 0.9973, 0.999, 0.9995], ["Ga", 0.166, 0.336, 0.0028], ["Ga", 0.3326, 0.6658, 0.9977], ["Ga", 0.3153, 0.1494, 0.9972], ["Ga", 0.5068, 0.5042, 0.0021], ["Ga", 0.6664, 0.8386, 0.0028], ["Ga", 0.4967, 0.9975, 0.0023], ["Ga", 0.6565, 0.3269, 0.9998], ["Ga", 0.8214, 0.6629, 0.0032], ["Ga", 0.8362, 0.1674, 0.0026], ["N", 0.1664, 0.6755, 0.0094], ["N", 0.3354, 0.0017, 0.0147], ["N", 0.1609, 0.1679, 0.0128], ["N", 0.3351, 0.5015, 0.0127], ["N", 0.4936, 0.8292, 0.0135], ["N", 0.4874, 0.3247, 0.0121], ["N", 0.6657, 0.6744, 0.0161], ["N", 0.8366, 0.0038, 0.0147], ["N", 0.6676, 0.1652, 0.0129], ["N", 0.8247, 0.4968, 0.0126], ["N", 0.9927, 0.8297, 0.0124], ["N", 0.0003, 0.3367, 0.0144], ["Ga", 0.1679, 0.6697, 0.0517], ["Ga", 0.3332, 0.0004, 0.0538], ["Ga", 0.1666, 0.1665, 0.0532], ["Ga", 0.3341, 0.501, 0.0534], ["Ga", 0.4983, 0.8322, 0.0535], ["Ga", 0.497, 0.3306, 0.0526], ["Ga", 0.6667, 0.6679, 0.0551], ["Ga", 0.8345, 0.0005, 0.0541], ["Ga", 0.6667, 0.1665, 0.0535], ["Ga", 0.8319, 0.499, 0.0535], ["Ga", 0.0001, 0.8334, 0.0531], ["Ga", 0.0001, 0.3336, 0.0542], ["N", 0.0, 0.5, 0.0664], ["N", 0.1667, 0.8333, 0.0664], ["N", 0.0, 0.0, 0.0664], ["N", 0.1667, 0.3333, 0.0664], ["N", 0.3333, 0.6667, 0.0664], ["N", 0.3333, 0.1667, 0.0664], ["N", 0.5, 0.5, 0.0664], ["N", 0.6667, 0.8333, 0.0664], ["N", 0.5, 0.0, 0.0664], ["N", 0.6667, 0.3333, 0.0664], ["N", 0.8333, 0.6667, 0.0664], ["N", 0.8333, 0.1667, 0.0664], ["Ga", 0.0, 0.5, 0.1065], ["Ga", 0.1667, 0.8333, 0.1065], ["Ga", 0.0, 0.0, 0.1065], ["Ga", 0.1667, 0.3333, 0.1065], ["Ga", 0.3333, 0.6667, 0.1065], ["Ga", 0.3333, 0.1667, 0.1065], ["Ga", 0.5, 0.5, 0.1065], ["Ga", 0.6667, 0.8333, 0.1065], ["Ga", 0.5, 0.0, 0.1065], ["Ga", 0.6667, 0.3333, 0.1065], ["Ga", 0.8333, 0.6667, 0.1065], ["Ga", 0.8333, 0.1667, 0.1065], ["N", 0.1667, 0.6667, 0.1196], ["N", 0.3333, 1.0, 0.1196], ["N", 0.1667, 0.1667, 0.1196], ["N", 0.3333, 0.5, 0.1196], ["N", 0.5, 0.8333, 0.1196], ["N", 0.5, 0.3333, 0.1196], ["N", 0.6667, 0.6667, 0.1196], ["N", 0.8333, 1.0, 0.1196], ["N", 0.6667, 0.1667, 0.1196], ["N", 0.8333, 0.5, 0.1196], ["N", 0.0, 0.8333, 0.1196], ["N", 1.0, 0.3333, 0.1196], ["Ga", 0.1667, 0.6667, 0.1597], ["Ga", 0.3333, 1.0, 0.1597], ["Ga", 0.1667, 0.1667, 0.1597], ["Ga", 0.3333, 0.5, 0.1597], ["Ga", 0.5, 0.8333, 0.1597], ["Ga", 0.5, 0.3333, 0.1597], ["Ga", 0.6667, 0.6667, 0.1597], ["Ga", 0.8333, 1.0, 0.1597], ["Ga", 0.6667, 0.1667, 0.1597], ["Ga", 0.8333, 0.5, 0.1597], ["Ga", 0.0, 0.8333, 0.1597], ["Ga", 1.0, 0.3333, 0.1597], ["N", 0.0, 0.5, 0.1728], ["N", 0.1667, 0.8333, 0.1728], ["N", 0.0, 0.0, 0.1728], ["N", 0.1667, 0.3333, 0.1728], ["N", 0.3333, 0.6667, 0.1728], ["N", 0.3333, 0.1667, 0.1728], ["N", 0.5, 0.5, 0.1728], ["N", 0.6667, 0.8333, 0.1728], ["N", 0.5, 0.0, 0.1728], ["N", 0.6667, 0.3333, 0.1728], ["N", 0.8333, 0.6667, 0.1728], ["N", 0.8333, 0.1667, 0.1728], ["Ga", 0.0, 0.5, 0.213], ["Ga", 0.1667, 0.8333, 0.213], ["Ga", 0.0, 0.0, 0.213], ["Ga", 0.1667, 0.3333, 0.213], ["Ga", 0.3333, 0.6667, 0.213], ["Ga", 0.3333, 0.1667, 0.213], ["Ga", 0.5, 0.5, 0.213], ["Ga", 0.6667, 0.8333, 0.213], ["Ga", 0.5, 0.0, 0.213], ["Ga", 0.6667, 0.3333, 0.213], ["Ga", 0.8333, 0.6667, 0.213], ["Ga", 0.8333, 0.1667, 0.213], ["N", 0.1667, 0.6667, 0.2261], ["N", 0.3333, 1.0, 0.2261], ["N", 0.1667, 0.1667, 0.2261], ["N", 0.3333, 0.5, 0.2261], ["N", 0.5, 0.8333, 0.2261], ["N", 0.5, 0.3333, 0.2261], ["N", 0.6667, 0.6667, 0.2261], ["N", 0.8333, 1.0, 0.2261], ["N", 0.6667, 0.1667, 0.2261], ["N", 0.8333, 0.5, 0.2261], ["N", 0.0, 0.8333, 0.2261], ["N", 1.0, 0.3333, 0.2261], ["H", 0.3333, 1.0, 0.247], ["H", 0.1667, 0.1667, 0.247], ["H", 0.3333, 0.5, 0.247], ["H", 0.5, 0.8333, 0.247], ["H", 0.6667, 0.6667, 0.247], ["H", 0.6667, 0.1667, 0.247], ["H", 0.8333, 0.5, 0.247], ["H", 0.0, 0.8333, 0.247], ["H", 1.0, 0.3333, 0.247], ["O", 0.9662, 0.447, 0.9652], ["O", 0.6767, 0.89, 0.9674], ["B", 0.6537, 0.3954, 0.8165], ["O", 0.9424, 0.9649, 0.7373], ["N", 0.4099, 0.7812, 0.7228], ["O", 0.8519, 0.1818, 0.8412], ["B", 0.6585, 0.1315, 0.7818], ["O", 0.1215, 0.3695, 0.8729], ["N", 0.0136, 0.4508, 0.8262], ["B", 0.6663, 0.3583, 0.9398], ["O", 0.4735, 0.9884, 0.964], ["O", 0.0972, 0.3032, 0.6933], ["Si", 0.4387, 0.8307, 0.6269], ["O", 0.1118, 0.359, 0.7717], ["O", 0.6095, 0.4348, 0.9293], ["O", 0.9591, 0.6628, 0.8092], ["O", 0.5419, 0.3947, 0.652], ["Si", 0.8038, 0.0169, 0.8473], ["O", 0.7807, 0.5512, 0.8688], ["O", 0.328, 0.5736, 0.6938], ["O", 0.0245, 0.1528, 0.656], ["Si", 0.2797, 0.022, 0.7004], ["N", 0.6488, 0.8357, 0.7722], ["N", 0.162, 0.1341, 0.7721], ["Si", 0.5986, 0.5377, 0.6697], ["B", 0.0598, 0.722, 0.9225], ["O", 0.7658, 0.6316, 0.6734], ["B", 0.8049, 0.2965, 0.7637], ["O", 0.7297, 0.8559, 0.6102], ["Si", 0.214, 0.823, 0.6561], ["O", 0.8476, 0.3791, 0.8752], ["O", 0.339, 0.6248, 0.9606], ["N", 0.0762, 0.8531, 0.7658], ["Si", 0.7949, 0.9934, 0.9464], ["O", 0.6715, 0.9733, 0.8696], ["B", 0.6266, 0.1134, 0.6377], ["Si", 0.2968, 0.4815, 0.9454], ["N", 0.3876, 0.225, 0.6181], ["B", 0.4997, 0.4542, 0.7831], ["Si", 0.6432, 0.9383, 0.9015], ["O", 0.3988, 0.0296, 0.9085], ["O", 0.8939, 0.7776, 0.887], ["Si", 0.3375, 0.8618, 0.9008], ["N", 0.4785, 0.4875, 0.6127], ["O", 0.5616, 0.0097, 0.7923], ["O", 0.5417, 0.631, 0.6544], ["O", 0.9143, 0.3932, 0.7495], ["N", 0.6705, 0.0502, 0.9287], ["B", 0.4152, 0.9083, 0.729], ["Si", 0.8977, 0.4309, 0.9061], ["Si", 0.6822, 0.713, 0.7588], ["Si", 0.4791, 0.4375, 0.7295], ["N", 0.7898, 0.2462, 0.7914], ["O", 0.5009, 0.3009, 0.7322], ["N", 0.663, 0.1915, 0.7535], ["O", 0.745, 0.2397, 0.6347], ["O", 0.9396, 0.9739, 0.9604], ["B", 0.7349, 0.9795, 0.6194], ["B", 0.2234, 0.737, 0.855], ["O", 0.4263, 0.7302, 0.8022], ["O", 0.9267, 0.0178, 0.8677], ["N", 0.0709, 0.685, 0.6455], ["Si", 0.9174, 0.9304, 0.8947], ["N", 0.0069, 0.3688, 0.9163], ["O", 0.2024, 0.7711, 0.9201], ["Si", 0.0821, 0.4748, 0.7577], ["B", 0.4893, 0.6003, 0.6283], ["O", 0.8237, 0.6986, 0.6113], ["N", 0.1821, 0.5337, 0.7297], ["O", 0.1926, 0.0454, 0.723], ["N", 0.3529, 0.8453, 0.5996], ["Si", 0.2136, 0.2942, 0.7734], ["O", 0.2911, 0.8591, 0.869], ["O", 0.6197, 0.2875, 0.9636], ["O", 0.4466, 0.6896, 0.617], ["N", 0.9536, 0.6078, 0.9062], ["O", 0.1636, 0.6145, 0.8697], ["O", 0.9571, 0.3272, 0.6591], ["Si", 0.5323, 0.1789, 0.7356], ["Si", 0.5109, 0.8518, 0.7798], ["Si", 0.9505, 0.7674, 0.7867], ["Si", 0.0245, 0.144, 0.6229], ["N", 0.2264, 0.7273, 0.8254], ["O", 0.0147, 0.7858, 0.9409], ["B", 0.3208, 0.6693, 0.8197], ["O", 0.0613, 0.0083, 0.9142], ["Si", 0.0729, 0.6113, 0.8096], ["O", 0.7644, 0.3462, 0.9256], ["Si", 0.3694, 0.1156, 0.6444], ["N", 0.9554, 0.45, 0.6171], ["O", 0.2582, 0.4659, 0.9131], ["O", 0.2061, 0.8659, 0.6878], ["N", 0.7672, 0.9212, 0.8203], ["N", 0.1924, 0.0067, 0.9699], ["B", 0.0185, 0.571, 0.6319], ["O", 0.2906, 0.5468, 0.8329], ["O", 0.3553, 0.807, 0.6552], ["O", 0.534, 0.4978, 0.6999], ["N", 0.7814, 0.9177, 0.9145], ["O", 0.9157, 0.858, 0.6938], ["B", 0.4719, 0.3696, 0.6266], ["O", 0.2444, 0.9585, 0.6374], ["B", 0.779, 0.4322, 0.8605], ["O", 0.0323, 0.0147, 0.6106], ["O", 0.1486, 0.3548, 0.9611], ["O", 0.4675, 0.8328, 0.9036], ["B", 0.8695, 0.8571, 0.72], ["O", 0.3586, 0.4022, 0.7875], ["Si", 0.2193, 0.4282, 0.7097], ["N", 0.5537, 0.5386, 0.7572], ["B", 0.7437, 0.8497, 0.7966], ["O", 0.8416, 0.8446, 0.6493], ["B", 0.5464, 0.4736, 0.9485], ["O", 0.403, 0.4217, 0.9484], ["O", 0.1265, 0.2959, 0.6111], ["B", 0.8429, 0.775, 0.6725], ["N", 0.6135, 0.9788, 0.6287], ["O", 0.8569, 0.1056, 0.6136], ["B", 0.8847, 0.3321, 0.6363], ["B", 0.8728, 0.6455, 0.8878], ["O", 0.3064, 0.3731, 0.7291], ["N", 0.5812, 0.4213, 0.7998], ["B", 0.025, 0.2621, 0.669], ["O", 0.1122, 0.5976, 0.7785], ["B", 0.8073, 0.796, 0.6233], ["O", 0.7448, 0.7438, 0.7278], ["Si", 0.0676, 0.9536, 0.9453], ["N", 0.7352, 0.3668, 0.8339], ["N", 0.4012, 0.8384, 0.7533], ["Si", 0.8489, 0.3037, 0.8242], ["Si", 0.9918, 0.3333, 0.9504], ["B", 0.3046, 0.6432, 0.7157], ["O", 0.5207, 0.2464, 0.879], ["Si", 0.0942, 0.9995, 0.7511], ["B", 0.4597, 0.1404, 0.8926], ["N", 0.427, 0.0349, 0.7185], ["O", 0.8834, 0.1697, 0.9614], ["O", 0.6181, 0.5537, 0.9701], ["N", 0.793, 0.7507, 0.7864], ["Si", 0.1419, 0.4822, 0.8499], ["B", 0.1309, 0.4009, 0.9003], ["O", 0.3338, 0.1394, 0.6763], ["O", 0.5126, 0.1082, 0.6485], ["B", 0.5683, 0.0237, 0.9463]]}, "definitions": "The barrier for holes is the channel's valence edge less the insulator's, and that for electrons is the insulator's conduction edge less the channel's. By our own rule, the glass's valence edge passes over one filled level for every 20 anions, which in oxides usually puts it 0.2 to 0.7 eV under the highest, and with nitrogen can put it further. Its conduction edge passes over up to as many empty levels that are spread over fewer than ten atoms.", "notes_on_the_results": {"why_null": "Most of this design's stacks have no gap, so charge can cross their interfaces and pin the line-up. The mean barriers are left null, as are those of each stack with no gap."}, "run_times": ["r²SCAN and HSE06 on the channel's crystal (4 atoms): 11 s on 16 vCPUs (Intel Xeon).", "melt, quench and vibrations of the glass with PET-MAD, 6 runs (126 atoms): 2,983 to 3,091 s each on 4 vCPUs (AMD EPYC).", "r²SCAN relaxation of the glass in the DFT code, 6 runs (126 atoms): 103 to 476 s each on 16 vCPUs (AMD EPYC).", "levels of the glass in the DFT code, once with HSE06 and twice with dielectric-dependent PBE0, 6 runs (126 atoms): 282 to 423 s each on 16 vCPUs (AMD EPYC, Intel Xeon).", "melt and quench of the insulator on the channel with PET-MAD, 10 runs (312 atoms): 1,019 to 1,693 s each on 16 vCPUs (AMD EPYC, Intel Xeon).", "r²SCAN relaxation of the stack in the DFT code, 10 runs (402 atoms): 353 to 1,371 s each on 16 vCPUs (AMD EPYC, Intel Xeon)."]}